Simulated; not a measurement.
{"formula": "LiCuSnO4", "space_group": "C2/m", "property": "Bader charges", "method": {"name": "r²SCAN, with Bader's analysis of the density", "program": "our DFT code", "known_error": "In our tests on over 100 crystals, our DFT code's and VASP's mean charges of an element differed by 0.01 e in the median, and by about 0.3 e at most, in perchlorates, where our DFT code's match a calculation with all the electrons."}, "notes": ["Sites are numbered by element in the order of the structure's list, and are given only where an element's atoms differ by 0.05 e or more.", "A Bader charge is not an oxidation state: in a salt it's usually smaller, and in an alloy it also counts how the atoms share the space.", "Our own script averages the atoms' charges, and gives any maximum of the density on a bond between two like atoms of a non-metal or metalloid to those atoms.", "The values leave out spin–orbit coupling.", "The remaining notes are on the crystal's structure and ground state.", "r²SCAN can choose the wrong magnetic order, or give one to a crystal that really has none."], "caution": "The crystal's structure or ground state is in some doubt; see the notes after the results.", "values": {"mean_charges_e": {"Li": 0.91, "Cu": 1.37, "Sn": 2.52, "O": -1.2}, "charges_of_unlike_sites_e": {"Cu1": 1.42, "Cu2": 1.32, "O1": -1.26, "O2": -1.33, "O3": -1.11}, "mean_basin_volumes_Å3": {"Li": 3.4, "Cu": 8.3, "Sn": 10.0, "O": 14.3}}, "structure": {"cell": {"a": 10.493, "b": 6.161, "c": 5.781, "beta": 122.22}, "sites": [["Li", "4i", 0.3816, 0, 0.6246], ["Cu", "2a", 0, 0, 0], ["Cu", "2c", 0, 0, 0.5], ["Sn", "4e", 0.25, 0.25, 0], ["O", "4i", 0.2283, 0, 0.2216], ["O", "4i", 0.2808, 0, 0.8087], ["O", "8j", 0.0153, 0.208, 0.7458]], "relaxed_in": "r²SCAN", "starting_structure": "a calculated one, made by putting other elements into a structure from the Materials Project or the Crystallography Open Database and relaxing it with the learned potential PET-OMat"}, "ground_state": {"method": "r²SCAN", "program": "our DFT code", "energy_above_hull_meV_per_atom": 61, "magnetic_order": "antiferromagnetic"}, "notes_on_the_results": {"notes": ["The remaining notes are on the crystal's structure and ground state.", "Without a U, the gap in r²SCAN of a compound with moments on an open d shell can be several times too narrow."]}, "run_times": {"this_property": ["Our DFT code, r²SCAN single point with Bader charges (28 atoms, 147 k-points, spin-polarised): 66 s on 16 vCPUs (Intel Xeon)."]}}